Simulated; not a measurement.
{"formula": "Mg(XeF2)2(AsF6)2", "space_group": "Pbam", "property": "dielectric response", "method": {"name": "r²SCAN perturbation theory for the field, and r²SCAN+rVV10 finite displacements for the vibrations, at 0 K", "program": "dft", "known_error": "In our tests against measurements, in r²SCAN, electronic permittivities of main-group and closed-shell compounds were typically 4% too high (65 crystals), and static ones under 20 were 4% off (85, mostly measured at room temperature)."}, "notes": ["The indices and the reflectance, at normal incidence, hold well below the gap and above the vibrations, and the polarisability is by Clausius and Mossotti's relation. A single permittivity is a mean over directions, and the single index and the reflectance follow from the mean electronic permittivity. The principal indices are listed lowest first, and the birefringence is their spread.", "Tensors have x along a and y in the plane of a and b, and a Born tensor is that of the atom at its site's listed position, with a row for each direction of the field. An element's sites are numbered in the structure's order.", "The listed frequencies are harmonic, at Γ and transverse, with each degenerate set given once. Stability away from Γ wasn't calculated.", "The values leave out spin–orbit coupling.", "The remaining notes are on the crystal's structure and ground state.", "The gap of a halide in r²SCAN+rVV10 is typically 25 to 35% too narrow, by our tests.", "With spin–orbit coupling a gap in r²SCAN+rVV10 is usually too narrow, so it needn't be nearer the real one than the gap without."], "caution": "The crystal's structure or ground state is in some doubt; see the notes after the results.", "structure": {"cell": {"a": 9.13, "b": 13.553, "c": 5.37}, "sites": [["Mg", "2a", 0, 0, 0], ["As", "4h", 0.2328, 0.075, 0.5], ["Xe", "4g", 0.1362, 0.3362, 0], ["F", "4g", -0.0419, 0.2569, 0], ["F", "4g", 0.1731, 0.9198, 0], ["F", "4h", 0.2421, 0.2013, 0.5], ["F", "4h", 0.2945, 0.4494, 0.5], ["F", "8i", 0.0909, 0.0851, 0.2694], ["F", "8i", 0.1388, 0.5657, 0.2681]], "relaxed_in": "r²SCAN+rVV10", "starting_structure": "a measured one from the Crystallography Open Database"}, "values": {"static_permittivity": 4.08, "electronic_permittivity": 2.1, "ionic_permittivity": 1.98, "refractive_index": 1.45, "principal_refractive_indices": [1.399, 1.441, 1.51], "birefringence": 0.111, "reflectance_below_the_gap": 0.034, "electronic_polarisability_Å3_per_formula_unit": 21.3, "static_permittivity_tensor": [[4.42, 0, 0], [0, 3.67, 0], [0, 0, 4.15]], "electronic_permittivity_tensor": [[2.28, 0, 0], [0, 2.08, 0], [0, 0, 1.96]], "born_charges_e": [{"site": "Mg", "mean": 2.45, "tensor": [[2.83, 0.1, 0], [-0.47, 2.18, 0], [0, 0, 2.35]]}, {"site": "As", "mean": 3.91, "tensor": [[3.91, 0.04, 0], [-0.03, 3.7, 0], [0, 0, 4.12]]}, {"site": "Xe", "mean": 2.05, "tensor": [[3.07, 1.08, 0], [1.0, 1.98, 0], [0, 0, 1.12]]}, {"site": "F1", "mean": -0.77, "tensor": [[-1.27, -0.56, 0], [-0.52, -0.73, 0], [0, 0, -0.33]]}, {"site": "F2", "mean": -1.24, "tensor": [[-2.0, 0.86, 0], [0.91, -1.17, 0], [0, 0, -0.55]]}, {"site": "F3", "mean": -0.8, "tensor": [[-0.57, -0.01, 0], [0.03, -1.15, 0], [0, 0, -0.67]]}, {"site": "F4", "mean": -0.81, "tensor": [[-0.62, 0.09, 0], [0.04, -1.11, 0], [0, 0, -0.7]]}, {"site": "F5", "mean": -0.97, "tensor": [[-1.06, -0.09, -0.47], [0, -0.7, -0.04], [-0.46, -0.08, -1.14]]}, {"site": "F6", "mean": -0.82, "tensor": [[-0.9, 0.02, -0.34], [0, -0.61, -0.05], [-0.35, -0.05, -0.94]]}], "infrared_active_frequencies_cm-1": [31, 35, 45, 48, 50, 70, 74, 75, 88, 91, 100, 112, 124, 138, 206, 210, 219, 232, 233, 240, 249, 273, 275, 306, 337, 338, 351, 352, 362, 363, 380, 383, 383, 400, 433, 446, 519, 540, 548, 562, 569, 587, 597, 655, 656, 693, 709, 711, 729, 758], "permittivity_that_each_adds": [0.05, 0.02, 0.01, 0.11, 0.05, 0.0, 0.0, 0.09, 0.12, 0.02, 0.08, 0.03, 0.01, 0.0, 0.09, 0.16, 0.02, 0.01, 0.04, 0.06, 0.05, 0.16, 0.01, 0.15, 0.0, 0.0, 0.06, 0.01, 0.01, 0.0, 0.02, 0.03, 0.02, 0.0, 0.08, 0.0, 0.03, 0.04, 0.16, 0.01, 0.01, 0.01, 0.0, 0.03, 0.0, 0.06, 0.02, 0.0, 0.05, 0.0], "other_optical_frequencies_cm-1": [32, 33, 36, 40, 45, 45, 45, 46, 51, 56, 64, 69, 70, 84, 86, 95, 100, 103, 111, 114, 115, 123, 124, 125, 131, 133, 139, 207, 210, 210, 214, 221, 232, 232, 240, 240, 241, 249, 270, 271, 307, 349, 349, 366, 366, 370, 370, 378, 378, 383, 385, 386, 400, 406, 412, 505, 505, 508, 518, 519, 565, 574, 584, 594, 665, 668, 686, 686, 693, 720, 726, 731, 744], "highest_polar_longitudinal_frequency_cm-1": 761}, "ground_state": {"method": "r²SCAN+rVV10", "program": "dft", "energy_above_hull_meV_per_atom": 0, "magnetic_order": "none"}, "notes_on_the_results": {"notes": ["Of the 1.98 that the ions add to the mean permittivity, 0.16 comes from the vibration at 548 cm⁻¹ (kinetic energy 77% F and 12% Xe), 0.16 from that at 210 cm⁻¹ (86% F and 10% Xe) and 0.16 from that at 273 cm⁻¹ (61% Mg and 30% F). The lowest vibration that adds 0.1 or more is at 48 cm⁻¹ (58% F, 30% Xe and 11% As), and adds 0.11. The polar vibrations' mean frequency, weighted by what each adds and taken over inverse squares, is 121 cm⁻¹. That leaves out those under 48 cm⁻¹, which together add only 0.09.", "The lowest optical vibration's kinetic energy is 55% F, 30% As and 11% Xe, and the highest one's 66% F and 33% As.", "The structure's symmetry forbids piezoelectricity.", "The remaining notes are on the crystal's structure and ground state.", "The crystal's relaxation moved far from the starting structure.", "Its volume ends 8% smaller and its cell's b ends 11% shorter than in the measured structure from which it began. The calculation leaves out thermal and zero-point expansion.", "The ground state's band edges weren't searched for again with spin–orbit coupling, so its gap with that may be too wide."]}, "run_times": {"this_property": ["r²SCAN+rVV10 finite-difference Γ-point phonons with their ground state (42 atoms, 16 k-points): 16 s on one H100 GPU.", "r²SCAN DFPT permittivity and Born charges with their ground state (42 atoms, 16 k-points, further k-points of its own for the field's response): 59 s on 16 vCPUs (AMD EPYC).", "Together these used 16 vCPU-minutes and 16 s of an H100."]}}